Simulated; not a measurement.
{"formula": "RbRh(SO4)2", "space_group": "C2/m", "property": "spin–orbit splittings at the band edges", "method": {"name": "r²SCAN with spin–orbit coupling", "program": "dft", "known_error": "In our tests on 11 semiconductors with no atom heavier than tellurium, r²SCAN's split-off energies were typically 5% under the measured ones (in Carrier and Wei, arXiv:cond-mat/0403409), while its gaps are usually too narrow, and its spin splittings have had only one test against measurement (Sakano et al., arXiv:1205.3005)."}, "notes": ["The bands, and so the gap, were made self-consistent with spin–orbit coupling, with no atom moved.", "The crystal has an inversion, which with time reversal keeps every level twofold, so no band's spins are split.", "Coordinates of k are in the reciprocal axes of the conventional cell.", "The remaining notes are on the crystal's structure and ground state.", "In our tests on compounds of Rh, Ir, Pd, Pt or Au with oxygen or a halogen, the gap in r²SCAN was typically 30 to 50% narrower than HSE06's, which may itself be too wide."], "values": {"r²SCAN_gap_without_the_coupling_eV": 1.83, "r²SCAN_gap_with_the_coupling_eV": 1.83, "valence_top_at": "near k = (0.33, 0.5, −0.5)", "conduction_bottom_at": "near k = (0.5, 0.5, −0.04)", "valence_spin_splitting_meV": 0, "valence_spin_splitting_coefficient_α_eV_Å": 0, "conduction_spin_splitting_meV": 0, "conduction_spin_splitting_coefficient_α_eV_Å": 0}, "structure": {"cell": {"a": 8.006, "b": 5.197, "c": 8.217, "beta": 97.34}, "sites": [["Rb", "2a", 0, 0, 0], ["Rh", "2c", 0, 0, 0.5], ["S", "4i", 0.3811, 0, 0.6872], ["O", "4i", 0.2544, 0, 0.5396], ["O", "4i", 0.3166, 0, 0.8439], ["O", "8j", 0.0084, 0.2669, 0.3197]], "relaxed_in": "r²SCAN", "starting_structure": "a calculated one from the Open Quantum Materials Database"}, "ground_state": {"method": "r²SCAN", "program": "dft", "energy_above_hull_meV_per_atom": 0, "magnetic_order": "none"}, "notes_on_the_results": {"notes": ["Without the coupling, neither edge is a threefold level that lies clear of the other bands, so no split-off energy is given.", "The remaining notes are on the crystal's structure and ground state.", "The crystal's relaxation began in space group P-1 with 12 atoms in the primitive cell, and ended within 0.03 Å of the higher symmetry of space group C2/m."]}, "run_times": {"this_property": ["r²SCAN+SOC single point with band energies (12 atoms, 60 k-points, with a search for the band edges over many further k-points): 22 s on 16 vCPUs (Intel Xeon)."]}}